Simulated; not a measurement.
{"material": "amorphous Ta₀.₈Ca₀.₂O₁.₆N₀.₄ on GaN", "family": "amorphous insulators on GaN and silicon carbide", "design": {"channel": "GaN", "host": "Ta", "guest": "Ca", "share": 0.2, "nitrogen": 0.2}, "what": "one periodic stack of amorphous Ta₀.₈Ca₀.₂O₁.₆N₀.₄ and GaN(0001), with two interfaces", "formula": "Ca7Ga120Ta28H18N136O62", "method": "Quenched from the melt with the learned potential PET-MAD, and partly relaxed in r²SCAN with the channel's inner planes held. The barriers use this stack's line-up, HSE06 edges for the channel, and dielectric-dependent PBE0 edges for the vibrating glass. The channel is two mirrored halves, whose backs are capped with hydrogen and face each other across a gap.", "check_against_measurements": {"summary": "Barriers for holes were compared with 18 photoemission values from three groups, mostly of simple oxides on GaN. A change of insulator within one group's values was 0.63 eV off, against 1.03 eV for predicting no change, but among the metal oxides alone it was hardly better than predicting no change. Barriers for electrons failed the same check (1.6 eV off, no better than no change), and oxynitrides, the interface's own dipole and the other properties are unchecked.", "properties": {"barrier for holes": {"bar": "missed, with an error in a change of 0.63 eV, where 0.5 was allowed and predicting no change gives 1.03", "least_change_taken_as_resolved": "0.65 eV"}}, "failed": {"barrier for electrons": "an error in a change of 1.63 eV, against a bar of 0.50 and 1.60 for predicting no change"}}, "known_limit": "Against 12 measured cases on GaN and SiC, ten of this method's conduction edges were within about 0.8 eV, as often high as low. MgO's was about 3 eV too low, and that of an oxide of Al and Ti 1.5 eV too high. So a change in the barrier for electrons between insulators was no better than predicting none.", "caveats": ["By our own rule, a cell is partly crystallised if its cations' strongest Bragg peak is over half a perfect crystal's. Glassy ones have 0.15 to 0.4 of it, and some lie between.", "The hybrid's gaps of these glasses can miss those of real films by about 2 eV either way. Silica's is 9.9 eV against a measured 8.9 (Afanas'ev and Stesmans, 2000), and MgO's barriers on GaN are 2.3 eV for holes and 0.1 for electrons, against a measured 1.2 and 2.8 (Supardan and colleagues, 2019)."], "against_photoemission": "This very pair wasn't compared. In the check's Ta₂O₅ on GaN, the insulator's conduction edge over the channel's valence edge is 0.78 eV above one group's measured value, and the barrier for holes is 0.44 eV above one group's measured value. Nitrogen moves the valence edge, and this design may miss by another amount.", "quench_ps": 13.8, "partly_crystallised": false, "strongest_bragg_peak_of_the_cations": 0.315, "barriers_ev": {"electrons": 0.89, "holes": 0.375}, "r2scan_gap_at_one_k_point_ev": 2.272, "largest_force_left_ev_angstrom": 0.273, "structure_from_learned_potential": {"lattice_angstrom": [[9.567, 5.524, 0.0], [-9.567, 5.524, 0.0], [0.0, 0.0, 47.122]], "sites_fractional": [["Ga", 1.0, 0.5013, 0.595], ["Ga", 0.1642, 0.8336, 0.5948], ["Ga", 0.9965, 0.9982, 0.5948], ["Ga", 0.1677, 0.3301, 0.5944], ["Ga", 0.3325, 0.665, 0.5945], ["Ga", 0.3327, 0.1656, 0.5951], ["Ga", 0.4965, 0.4981, 0.5946], ["Ga", 0.6618, 0.8292, 0.5966], ["Ga", 0.4989, 0.998, 0.5947], ["Ga", 0.6687, 0.3309, 0.5979], ["Ga", 0.8292, 0.6642, 0.5947], ["Ga", 0.8319, 0.1632, 0.5957], ["N", 0.166, 0.6673, 0.5821], ["N", 0.3329, 0.9989, 0.5818], ["N", 0.1651, 0.1631, 0.5809], ["N", 0.3316, 0.4981, 0.5809], ["N", 0.4989, 0.8327, 0.5815], ["N", 0.5018, 0.3318, 0.5827], ["N", 0.6629, 0.6648, 0.5816], ["N", 0.829, 0.9966, 0.5817], ["N", 0.6669, 0.1661, 0.582], ["N", 0.8321, 0.4971, 0.582], ["N", 0.9957, 0.8304, 0.5814], ["N", 0.9989, 0.3323, 0.5821], ["Ga", 0.1666, 0.6668, 0.5403], ["Ga", 0.3335, 0.0, 0.5403], ["Ga", 0.1665, 0.1661, 0.54], ["Ga", 0.3333, 0.4997, 0.5399], ["Ga", 0.5006, 0.8335, 0.5403], ["Ga", 0.5008, 0.3331, 0.5408], ["Ga", 0.6662, 0.6669, 0.5403], ["Ga", 0.8325, 0.9994, 0.5405], ["Ga", 0.6671, 0.1673, 0.5406], ["Ga", 0.8328, 0.4991, 0.5406], ["Ga", 0.9992, 0.8329, 0.5402], ["Ga", 0.9997, 0.333, 0.5405], ["N", 0.0, 0.5, 0.5267], ["N", 0.1667, 0.8333, 0.5267], ["N", 0.0, 0.0, 0.5267], ["N", 0.1667, 0.3333, 0.5267], ["N", 0.3333, 0.6667, 0.5267], ["N", 0.3333, 0.1667, 0.5267], ["N", 0.5, 0.5, 0.5267], ["N", 0.6667, 0.8333, 0.5267], ["N", 0.5, 0.0, 0.5267], ["N", 0.6667, 0.3333, 0.5267], ["N", 0.8333, 0.6667, 0.5267], ["N", 0.8333, 0.1667, 0.5267], ["Ga", 0.0, 0.5, 0.4852], ["Ga", 0.1667, 0.8333, 0.4852], ["Ga", 0.0, 0.0, 0.4852], ["Ga", 0.1667, 0.3333, 0.4852], ["Ga", 0.3333, 0.6667, 0.4852], ["Ga", 0.3333, 0.1667, 0.4852], ["Ga", 0.5, 0.5, 0.4852], ["Ga", 0.6667, 0.8333, 0.4852], ["Ga", 0.5, 0.0, 0.4852], ["Ga", 0.6667, 0.3333, 0.4852], ["Ga", 0.8333, 0.6667, 0.4852], ["Ga", 0.8333, 0.1667, 0.4852], ["N", 0.1667, 0.6667, 0.4716], ["N", 0.3333, 1.0, 0.4716], ["N", 0.1667, 0.1667, 0.4716], ["N", 0.3333, 0.5, 0.4716], ["N", 0.5, 0.8333, 0.4716], ["N", 0.5, 0.3333, 0.4716], ["N", 0.6667, 0.6667, 0.4716], ["N", 0.8333, 1.0, 0.4716], ["N", 0.6667, 0.1667, 0.4716], ["N", 0.8333, 0.5, 0.4716], ["N", 0.0, 0.8333, 0.4716], ["N", 1.0, 0.3333, 0.4716], ["Ga", 0.1667, 0.6667, 0.4301], ["Ga", 0.3333, 1.0, 0.4301], ["Ga", 0.1667, 0.1667, 0.4301], ["Ga", 0.3333, 0.5, 0.4301], ["Ga", 0.5, 0.8333, 0.4301], ["Ga", 0.5, 0.3333, 0.4301], ["Ga", 0.6667, 0.6667, 0.4301], ["Ga", 0.8333, 1.0, 0.4301], ["Ga", 0.6667, 0.1667, 0.4301], ["Ga", 0.8333, 0.5, 0.4301], ["Ga", 0.0, 0.8333, 0.4301], ["Ga", 1.0, 0.3333, 0.4301], ["N", 0.0, 0.5, 0.4165], ["N", 0.1667, 0.8333, 0.4165], ["N", 0.0, 0.0, 0.4165], ["N", 0.1667, 0.3333, 0.4165], ["N", 0.3333, 0.6667, 0.4165], ["N", 0.3333, 0.1667, 0.4165], ["N", 0.5, 0.5, 0.4165], ["N", 0.6667, 0.8333, 0.4165], ["N", 0.5, 0.0, 0.4165], ["N", 0.6667, 0.3333, 0.4165], ["N", 0.8333, 0.6667, 0.4165], ["N", 0.8333, 0.1667, 0.4165], ["Ga", 0.0, 0.5, 0.375], ["Ga", 0.1667, 0.8333, 0.375], ["Ga", 0.0, 0.0, 0.375], ["Ga", 0.1667, 0.3333, 0.375], ["Ga", 0.3333, 0.6667, 0.375], ["Ga", 0.3333, 0.1667, 0.375], ["Ga", 0.5, 0.5, 0.375], ["Ga", 0.6667, 0.8333, 0.375], ["Ga", 0.5, 0.0, 0.375], ["Ga", 0.6667, 0.3333, 0.375], ["Ga", 0.8333, 0.6667, 0.375], ["Ga", 0.8333, 0.1667, 0.375], ["N", 0.1667, 0.6667, 0.3614], ["N", 0.3333, 1.0, 0.3614], ["N", 0.1667, 0.1667, 0.3614], ["N", 0.3333, 0.5, 0.3614], ["N", 0.5, 0.8333, 0.3614], ["N", 0.5, 0.3333, 0.3614], ["N", 0.6667, 0.6667, 0.3614], ["N", 0.8333, 1.0, 0.3614], ["N", 0.6667, 0.1667, 0.3614], ["N", 0.8333, 0.5, 0.3614], ["N", 0.0, 0.8333, 0.3614], ["N", 1.0, 0.3333, 0.3614], ["H", 0.3333, 1.0, 0.3397], ["H", 0.1667, 0.1667, 0.3397], ["H", 0.3333, 0.5, 0.3397], ["H", 0.5, 0.8333, 0.3397], ["H", 0.6667, 0.6667, 0.3397], ["H", 0.6667, 0.1667, 0.3397], ["H", 0.8333, 0.5, 0.3397], ["H", 0.0, 0.8333, 0.3397], ["H", 1.0, 0.3333, 0.3397], ["Ga", 0.0004, 0.5047, 0.0017], ["Ga", 0.1698, 0.8347, 0.0005], ["Ga", 0.0047, 0.0058, 0.0018], ["Ga", 0.1677, 0.3392, 0.9984], ["Ga", 0.3347, 0.6698, 1.0], ["Ga", 0.3328, 0.1682, 0.998], ["Ga", 0.5007, 0.5035, 0.9985], ["Ga", 0.6684, 0.843, 0.0019], ["Ga", 0.4995, 0.0063, 0.9975], ["Ga", 0.6675, 0.3414, 0.9989], ["Ga", 0.8327, 0.6725, 0.0012], ["Ga", 0.8361, 0.1719, 0.0014], ["N", 0.1684, 0.6698, 0.0145], ["N", 0.3345, 0.0044, 0.0134], ["N", 0.1708, 0.1742, 0.0126], ["N", 0.3362, 0.5026, 0.0131], ["N", 0.4996, 0.8403, 0.0127], ["N", 0.4989, 0.3353, 0.0121], ["N", 0.6648, 0.6716, 0.0136], ["N", 0.838, 0.0071, 0.0149], ["N", 0.6665, 0.1727, 0.0129], ["N", 0.8323, 0.5053, 0.0132], ["N", 0.0025, 0.8355, 0.0137], ["N", 0.0019, 0.3378, 0.014], ["Ga", 0.1674, 0.6674, 0.0554], ["Ga", 0.3342, 0.001, 0.0546], ["Ga", 0.1682, 0.1686, 0.0546], ["Ga", 0.3338, 0.5, 0.0545], ["Ga", 0.4993, 0.8346, 0.0547], ["Ga", 0.4996, 0.3332, 0.0543], ["Ga", 0.6657, 0.6667, 0.0551], ["Ga", 0.8342, 0.0012, 0.0558], ["Ga", 0.6659, 0.1671, 0.0545], ["Ga", 0.8328, 0.5001, 0.0551], ["Ga", 0.0008, 0.8334, 0.0553], ["Ga", 0.0008, 0.3337, 0.0552], ["N", 0.0, 0.5, 0.0687], ["N", 0.1667, 0.8333, 0.0687], ["N", 0.0, 0.0, 0.0687], ["N", 0.1667, 0.3333, 0.0687], ["N", 0.3333, 0.6667, 0.0687], ["N", 0.3333, 0.1667, 0.0687], ["N", 0.5, 0.5, 0.0687], ["N", 0.6667, 0.8333, 0.0687], ["N", 0.5, 0.0, 0.0687], ["N", 0.6667, 0.3333, 0.0687], ["N", 0.8333, 0.6667, 0.0687], ["N", 0.8333, 0.1667, 0.0687], ["Ga", 0.0, 0.5, 0.1102], ["Ga", 0.1667, 0.8333, 0.1102], ["Ga", 0.0, 0.0, 0.1102], ["Ga", 0.1667, 0.3333, 0.1102], ["Ga", 0.3333, 0.6667, 0.1102], ["Ga", 0.3333, 0.1667, 0.1102], ["Ga", 0.5, 0.5, 0.1102], ["Ga", 0.6667, 0.8333, 0.1102], ["Ga", 0.5, 0.0, 0.1102], ["Ga", 0.6667, 0.3333, 0.1102], ["Ga", 0.8333, 0.6667, 0.1102], ["Ga", 0.8333, 0.1667, 0.1102], ["N", 0.1667, 0.6667, 0.1238], ["N", 0.3333, 1.0, 0.1238], ["N", 0.1667, 0.1667, 0.1238], ["N", 0.3333, 0.5, 0.1238], ["N", 0.5, 0.8333, 0.1238], ["N", 0.5, 0.3333, 0.1238], ["N", 0.6667, 0.6667, 0.1238], ["N", 0.8333, 1.0, 0.1238], ["N", 0.6667, 0.1667, 0.1238], ["N", 0.8333, 0.5, 0.1238], ["N", 0.0, 0.8333, 0.1238], ["N", 1.0, 0.3333, 0.1238], ["Ga", 0.1667, 0.6667, 0.1653], ["Ga", 0.3333, 1.0, 0.1653], ["Ga", 0.1667, 0.1667, 0.1653], ["Ga", 0.3333, 0.5, 0.1653], ["Ga", 0.5, 0.8333, 0.1653], ["Ga", 0.5, 0.3333, 0.1653], ["Ga", 0.6667, 0.6667, 0.1653], ["Ga", 0.8333, 1.0, 0.1653], ["Ga", 0.6667, 0.1667, 0.1653], ["Ga", 0.8333, 0.5, 0.1653], ["Ga", 0.0, 0.8333, 0.1653], ["Ga", 1.0, 0.3333, 0.1653], ["N", 0.0, 0.5, 0.1789], ["N", 0.1667, 0.8333, 0.1789], ["N", 0.0, 0.0, 0.1789], ["N", 0.1667, 0.3333, 0.1789], ["N", 0.3333, 0.6667, 0.1789], ["N", 0.3333, 0.1667, 0.1789], ["N", 0.5, 0.5, 0.1789], ["N", 0.6667, 0.8333, 0.1789], ["N", 0.5, 0.0, 0.1789], ["N", 0.6667, 0.3333, 0.1789], ["N", 0.8333, 0.6667, 0.1789], ["N", 0.8333, 0.1667, 0.1789], ["Ga", 0.0, 0.5, 0.2205], ["Ga", 0.1667, 0.8333, 0.2205], ["Ga", 0.0, 0.0, 0.2205], ["Ga", 0.1667, 0.3333, 0.2205], ["Ga", 0.3333, 0.6667, 0.2205], ["Ga", 0.3333, 0.1667, 0.2205], ["Ga", 0.5, 0.5, 0.2205], ["Ga", 0.6667, 0.8333, 0.2205], ["Ga", 0.5, 0.0, 0.2205], ["Ga", 0.6667, 0.3333, 0.2205], ["Ga", 0.8333, 0.6667, 0.2205], ["Ga", 0.8333, 0.1667, 0.2205], ["N", 0.1667, 0.6667, 0.234], ["N", 0.3333, 1.0, 0.234], ["N", 0.1667, 0.1667, 0.234], ["N", 0.3333, 0.5, 0.234], ["N", 0.5, 0.8333, 0.234], ["N", 0.5, 0.3333, 0.234], ["N", 0.6667, 0.6667, 0.234], ["N", 0.8333, 1.0, 0.234], ["N", 0.6667, 0.1667, 0.234], ["N", 0.8333, 0.5, 0.234], ["N", 0.0, 0.8333, 0.234], ["N", 1.0, 0.3333, 0.234], ["H", 0.3333, 1.0, 0.2557], ["H", 0.1667, 0.1667, 0.2557], ["H", 0.3333, 0.5, 0.2557], ["H", 0.5, 0.8333, 0.2557], ["H", 0.6667, 0.6667, 0.2557], ["H", 0.6667, 0.1667, 0.2557], ["H", 0.8333, 0.5, 0.2557], ["H", 0.0, 0.8333, 0.2557], ["H", 1.0, 0.3333, 0.2557], ["O", 0.7751, 0.3058, 0.8034], ["Ta", 0.6608, 0.5567, 0.9314], ["O", 0.4266, 0.4828, 0.8268], ["O", 0.1589, 0.6165, 0.7667], ["Ta", 0.313, 0.9947, 0.9384], ["O", 0.1757, 0.4105, 0.8029], ["O", 0.6148, 0.529, 0.7354], ["Ta", 0.6928, 0.8269, 0.8841], ["O", 0.4877, 0.3492, 0.6772], ["O", 0.0104, 0.498, 0.6353], ["O", 0.7384, 0.0793, 0.7423], ["O", 0.1175, 0.9, 0.6868], ["Ca", 0.023, 0.4898, 0.8089], ["O", 0.0142, 0.5211, 0.9627], ["Ta", 0.0016, 0.824, 0.8873], ["N", 0.3259, 0.4963, 0.682], ["O", 0.9126, 0.4094, 0.8582], ["Ta", 0.9837, 0.0779, 0.8368], ["O", 0.7664, 0.029, 0.8703], ["N", 0.6582, 0.8223, 0.6372], ["O", 0.5808, 0.1215, 0.7763], ["O", 0.0617, 0.715, 0.8673], ["Ta", 0.0609, 0.6895, 0.7503], ["Ta", 0.566, 0.0275, 0.8798], ["O", 0.8787, 0.7182, 0.738], ["O", 0.3417, 0.3741, 0.8736], ["O", 0.9189, 0.5972, 0.7811], ["Ta", 0.5982, 0.9404, 0.7164], ["N", 0.6734, 0.3234, 0.6396], ["O", 0.6934, 0.6788, 0.7857], ["O", 0.3785, 0.151, 0.7388], ["Ta", 0.6799, 0.1926, 0.9438], ["N", 0.1583, 0.1809, 0.8173], ["O", 0.8122, 0.6888, 0.9613], ["N", 0.0244, 0.3993, 0.9068], ["Ta", 0.6602, 0.4863, 0.6568], ["O", 0.9466, 0.8987, 0.8553], ["O", 0.8513, 0.8663, 0.687], ["O", 0.1926, 0.1699, 0.6811], ["O", 0.98, 0.3155, 0.764], ["Ca", 0.4196, 0.4693, 0.7799], ["O", 0.5871, 0.39, 0.7849], ["N", 0.5596, 0.092, 0.8431], ["O", 0.3781, 0.1001, 0.7998], ["N", 0.6518, 0.8073, 0.7286], ["O", 0.8005, 0.6265, 0.633], ["Ta", 0.3173, 0.3427, 0.6626], ["Ca", 0.5754, 0.3152, 0.717], ["O", 0.2197, 0.6574, 0.9108], ["Ta", 0.0131, 0.3381, 0.6501], ["O", 0.3516, 0.6683, 0.6328], ["Ta", 0.8972, 0.2662, 0.8812], ["Ta", 0.081, 0.2149, 0.7809], ["O", 0.4695, 0.8058, 0.6872], ["O", 0.4484, 0.9253, 0.7397], ["O", 0.5931, 0.4483, 0.898], ["O", 0.1581, 0.3621, 0.9599], ["Ta", 0.4617, 0.6693, 0.6628], ["O", 0.9965, 0.9859, 0.9629], ["Ta", 0.2237, 0.3831, 0.8414], ["Ca", 0.7924, 0.912, 0.7708], ["N", 0.1692, 0.3297, 0.6344], ["Ta", 0.102, 0.5687, 0.88], ["N", 0.8379, 0.163, 0.6378], ["Ta", 0.7308, 0.7048, 0.712], ["Ca", 0.0144, 0.6688, 0.6702], ["O", 0.526, 0.4963, 0.9596], ["Ta", 0.7315, 0.554, 0.7691], ["Ta", 0.8343, 0.8618, 0.9443], ["O", 0.2032, 0.8461, 0.9615], ["O", 0.5801, 0.1359, 0.693], ["O", 0.8817, 0.9303, 0.9058], ["N", 0.2038, 0.5426, 0.8516], ["O", 0.6126, 0.6317, 0.6786], ["O", 0.7263, 0.0303, 0.6829], ["O", 0.6483, 0.6736, 0.8601], ["N", 0.0394, 0.2384, 0.8609], ["N", 0.9878, 0.9911, 0.6354], ["Ta", 0.3816, 0.0271, 0.763], ["O", 0.0141, 0.0548, 0.7574], ["O", 0.2292, 0.3256, 0.7536], ["Ta", 0.1505, 0.0033, 0.6537], ["O", 0.8682, 0.6792, 0.9087], ["O", 0.5265, 0.835, 0.8837], ["O", 0.4167, 0.0142, 0.9015], ["O", 0.7671, 0.3721, 0.7441], ["Ta", 0.7839, 0.2432, 0.7652], ["Ta", 0.8153, 0.9572, 0.6564], ["N", 0.7095, 0.1834, 0.9034], ["O", 0.7786, 0.5411, 0.6882], ["O", 0.8225, 0.1843, 0.9622], ["O", 0.4859, 0.4876, 0.6345], ["O", 0.1529, 0.8513, 0.6336], ["N", 0.5042, 0.0401, 0.9567], ["O", 0.3112, 0.1583, 0.6343], ["O", 0.684, 0.358, 0.9575], ["O", 0.011, 0.3432, 0.6881], ["O", 0.5777, 0.3562, 0.8408], ["Ca", 0.1463, 0.4554, 0.727], ["O", 0.3188, 0.1416, 0.9581], ["Ta", 0.1531, 0.5137, 0.9428], ["Ta", 0.6522, 0.1486, 0.6568], ["Ta", 0.5712, 0.2156, 0.8146], ["N", 0.8904, 0.0905, 0.8044], ["O", 0.3151, 0.6481, 0.9617], ["O", 0.5158, 0.0157, 0.6342], ["O", 0.1529, 0.9404, 0.9098], ["Ca", 0.1456, 0.0508, 0.7232], ["N", 0.6489, 0.7118, 0.9183], ["Ta", 0.5248, 0.4685, 0.8604], ["O", 0.7043, 0.8864, 0.9634], ["O", 0.1856, 0.8871, 0.7557], ["O", 0.0655, 0.623, 0.7149]]}, "structure_after_r2scan": {"lattice_angstrom": [[9.567, 5.524, 0.0], [-9.567, 5.524, 0.0], [0.0, 0.0, 47.122]], "sites_fractional": [["Ga", 0.0007, 0.5001, 0.5954], ["Ga", 0.1648, 0.8324, 0.5956], ["Ga", 0.9981, 0.9968, 0.5956], ["Ga", 0.1688, 0.3293, 0.595], ["Ga", 0.3339, 0.6637, 0.595], ["Ga", 0.3329, 0.164, 0.5955], ["Ga", 0.4972, 0.4964, 0.5949], ["Ga", 0.6628, 0.8273, 0.597], ["Ga", 0.4993, 0.996, 0.5947], ["Ga", 0.669, 0.3283, 0.598], ["Ga", 0.8294, 0.6614, 0.5952], ["Ga", 0.8328, 0.1615, 0.5959], ["N", 0.1673, 0.6666, 0.5826], ["N", 0.3333, 0.9976, 0.5821], ["N", 0.166, 0.1619, 0.5813], ["N", 0.3328, 0.4971, 0.5811], ["N", 0.4999, 0.8309, 0.5817], ["N", 0.5022, 0.3302, 0.5829], ["N", 0.6637, 0.6629, 0.5818], ["N", 0.8306, 0.9951, 0.5821], ["N", 0.6674, 0.1641, 0.5821], ["N", 0.8326, 0.4952, 0.5822], ["N", 0.9963, 0.8286, 0.5819], ["N", 0.9999, 0.3314, 0.5824], ["Ga", 0.1668, 0.6669, 0.5406], ["Ga", 0.3334, 0.9999, 0.5405], ["Ga", 0.1664, 0.1659, 0.5403], ["Ga", 0.3334, 0.4996, 0.5401], ["Ga", 0.5006, 0.8332, 0.5404], ["Ga", 0.5008, 0.3329, 0.541], ["Ga", 0.6663, 0.6667, 0.5405], ["Ga", 0.8328, 0.9992, 0.5407], ["Ga", 0.6672, 0.1671, 0.5407], ["Ga", 0.8329, 0.4989, 0.5407], ["Ga", 0.9993, 0.8328, 0.5405], ["Ga", 0.9999, 0.3329, 0.5407], ["N", 0.0, 0.5, 0.5267], ["N", 0.1667, 0.8333, 0.5267], ["N", 0.0, 0.0, 0.5267], ["N", 0.1667, 0.3333, 0.5267], ["N", 0.3333, 0.6667, 0.5267], ["N", 0.3333, 0.1667, 0.5267], ["N", 0.5, 0.5, 0.5267], ["N", 0.6667, 0.8333, 0.5267], ["N", 0.5, 0.0, 0.5267], ["N", 0.6667, 0.3333, 0.5267], ["N", 0.8333, 0.6667, 0.5267], ["N", 0.8333, 0.1667, 0.5267], ["Ga", 0.0, 0.5, 0.4852], ["Ga", 0.1667, 0.8333, 0.4852], ["Ga", 0.0, 0.0, 0.4852], ["Ga", 0.1667, 0.3333, 0.4852], ["Ga", 0.3333, 0.6667, 0.4852], ["Ga", 0.3333, 0.1667, 0.4852], ["Ga", 0.5, 0.5, 0.4852], ["Ga", 0.6667, 0.8333, 0.4852], ["Ga", 0.5, 0.0, 0.4852], ["Ga", 0.6667, 0.3333, 0.4852], ["Ga", 0.8333, 0.6667, 0.4852], ["Ga", 0.8333, 0.1667, 0.4852], ["N", 0.1667, 0.6667, 0.4716], ["N", 0.3333, 1.0, 0.4716], ["N", 0.1667, 0.1667, 0.4716], ["N", 0.3333, 0.5, 0.4716], ["N", 0.5, 0.8333, 0.4716], ["N", 0.5, 0.3333, 0.4716], ["N", 0.6667, 0.6667, 0.4716], ["N", 0.8333, 1.0, 0.4716], ["N", 0.6667, 0.1667, 0.4716], ["N", 0.8333, 0.5, 0.4716], ["N", 0.0, 0.8333, 0.4716], ["N", 1.0, 0.3333, 0.4716], ["Ga", 0.1667, 0.6667, 0.4301], ["Ga", 0.3333, 1.0, 0.4301], ["Ga", 0.1667, 0.1667, 0.4301], ["Ga", 0.3333, 0.5, 0.4301], ["Ga", 0.5, 0.8333, 0.4301], ["Ga", 0.5, 0.3333, 0.4301], ["Ga", 0.6667, 0.6667, 0.4301], ["Ga", 0.8333, 1.0, 0.4301], ["Ga", 0.6667, 0.1667, 0.4301], ["Ga", 0.8333, 0.5, 0.4301], ["Ga", 0.0, 0.8333, 0.4301], ["Ga", 1.0, 0.3333, 0.4301], ["N", 0.0, 0.5, 0.4165], ["N", 0.1667, 0.8333, 0.4165], ["N", 0.0, 0.0, 0.4165], ["N", 0.1667, 0.3333, 0.4165], ["N", 0.3333, 0.6667, 0.4165], ["N", 0.3333, 0.1667, 0.4165], ["N", 0.5, 0.5, 0.4165], ["N", 0.6667, 0.8333, 0.4165], ["N", 0.5, 0.0, 0.4165], ["N", 0.6667, 0.3333, 0.4165], ["N", 0.8333, 0.6667, 0.4165], ["N", 0.8333, 0.1667, 0.4165], ["Ga", 0.0, 0.5, 0.375], ["Ga", 0.1667, 0.8333, 0.375], ["Ga", 0.0, 0.0, 0.375], ["Ga", 0.1667, 0.3333, 0.375], ["Ga", 0.3333, 0.6667, 0.375], ["Ga", 0.3333, 0.1667, 0.375], ["Ga", 0.5, 0.5, 0.375], ["Ga", 0.6667, 0.8333, 0.375], ["Ga", 0.5, 0.0, 0.375], ["Ga", 0.6667, 0.3333, 0.375], ["Ga", 0.8333, 0.6667, 0.375], ["Ga", 0.8333, 0.1667, 0.375], ["N", 0.1667, 0.6667, 0.3614], ["N", 0.3333, 1.0, 0.3614], ["N", 0.1667, 0.1667, 0.3614], ["N", 0.3333, 0.5, 0.3614], ["N", 0.5, 0.8333, 0.3614], ["N", 0.5, 0.3333, 0.3614], ["N", 0.6667, 0.6667, 0.3614], ["N", 0.8333, 1.0, 0.3614], ["N", 0.6667, 0.1667, 0.3614], ["N", 0.8333, 0.5, 0.3614], ["N", 0.0, 0.8333, 0.3614], ["N", 1.0, 0.3333, 0.3614], ["H", 0.3333, 1.0, 0.3397], ["H", 0.1667, 0.1667, 0.3397], ["H", 0.3333, 0.5, 0.3397], ["H", 0.5, 0.8333, 0.3397], ["H", 0.6667, 0.6667, 0.3397], ["H", 0.6667, 0.1667, 0.3397], ["H", 0.8333, 0.5, 0.3397], ["H", 0.0, 0.8333, 0.3397], ["H", 1.0, 0.3333, 0.3397], ["Ga", 0.0021, 0.5054, 0.0013], ["Ga", 0.1695, 0.8353, 0.9994], ["Ga", 0.0025, 0.0016, 0.0001], ["Ga", 0.1676, 0.3398, 0.9979], ["Ga", 0.3351, 0.6705, 0.0005], ["Ga", 0.3336, 0.1687, 0.9984], ["Ga", 0.4978, 0.5024, 0.0005], ["Ga", 0.6692, 0.8395, 0.0013], ["Ga", 0.5003, 0.0059, 0.9978], ["Ga", 0.6671, 0.3389, 0.9993], ["Ga", 0.8316, 0.668, 0.0004], ["Ga", 0.8353, 0.1711, 0.0015], ["N", 0.1689, 0.6718, 0.0144], ["N", 0.334, 0.0036, 0.0133], ["N", 0.1687, 0.1722, 0.0119], ["N", 0.3335, 0.5021, 0.0138], ["N", 0.502, 0.8403, 0.0128], ["N", 0.4998, 0.3348, 0.0128], ["N", 0.6654, 0.669, 0.0139], ["N", 0.8383, 0.0062, 0.0143], ["N", 0.6667, 0.172, 0.0134], ["N", 0.8327, 0.5025, 0.0133], ["N", 0.0011, 0.8324, 0.0133], ["N", 0.0018, 0.3375, 0.0138], ["Ga", 0.1673, 0.668, 0.0553], ["Ga", 0.3337, 0.0005, 0.0545], ["Ga", 0.1674, 0.1681, 0.0542], ["Ga", 0.3329, 0.4999, 0.0549], ["Ga", 0.5, 0.8348, 0.0546], ["Ga", 0.4997, 0.3329, 0.0546], ["Ga", 0.6663, 0.6667, 0.0552], ["Ga", 0.8345, 0.0011, 0.0553], ["Ga", 0.6659, 0.1671, 0.0548], ["Ga", 0.833, 0.5, 0.055], ["Ga", 0.0006, 0.8329, 0.0548], ["Ga", 0.0008, 0.3339, 0.055], ["N", 0.0, 0.5, 0.0687], ["N", 0.1667, 0.8333, 0.0687], ["N", 0.0, 0.0, 0.0687], ["N", 0.1667, 0.3333, 0.0687], ["N", 0.3333, 0.6667, 0.0687], ["N", 0.3333, 0.1667, 0.0687], ["N", 0.5, 0.5, 0.0687], ["N", 0.6667, 0.8333, 0.0687], ["N", 0.5, 0.0, 0.0687], ["N", 0.6667, 0.3333, 0.0687], ["N", 0.8333, 0.6667, 0.0687], ["N", 0.8333, 0.1667, 0.0687], ["Ga", 0.0, 0.5, 0.1102], ["Ga", 0.1667, 0.8333, 0.1102], ["Ga", 0.0, 0.0, 0.1102], ["Ga", 0.1667, 0.3333, 0.1102], ["Ga", 0.3333, 0.6667, 0.1102], ["Ga", 0.3333, 0.1667, 0.1102], ["Ga", 0.5, 0.5, 0.1102], ["Ga", 0.6667, 0.8333, 0.1102], ["Ga", 0.5, 0.0, 0.1102], ["Ga", 0.6667, 0.3333, 0.1102], ["Ga", 0.8333, 0.6667, 0.1102], ["Ga", 0.8333, 0.1667, 0.1102], ["N", 0.1667, 0.6667, 0.1238], ["N", 0.3333, 1.0, 0.1238], ["N", 0.1667, 0.1667, 0.1238], ["N", 0.3333, 0.5, 0.1238], ["N", 0.5, 0.8333, 0.1238], ["N", 0.5, 0.3333, 0.1238], ["N", 0.6667, 0.6667, 0.1238], ["N", 0.8333, 1.0, 0.1238], ["N", 0.6667, 0.1667, 0.1238], ["N", 0.8333, 0.5, 0.1238], ["N", 0.0, 0.8333, 0.1238], ["N", 1.0, 0.3333, 0.1238], ["Ga", 0.1667, 0.6667, 0.1653], ["Ga", 0.3333, 1.0, 0.1653], ["Ga", 0.1667, 0.1667, 0.1653], ["Ga", 0.3333, 0.5, 0.1653], ["Ga", 0.5, 0.8333, 0.1653], ["Ga", 0.5, 0.3333, 0.1653], ["Ga", 0.6667, 0.6667, 0.1653], ["Ga", 0.8333, 1.0, 0.1653], ["Ga", 0.6667, 0.1667, 0.1653], ["Ga", 0.8333, 0.5, 0.1653], ["Ga", 0.0, 0.8333, 0.1653], ["Ga", 1.0, 0.3333, 0.1653], ["N", 0.0, 0.5, 0.1789], ["N", 0.1667, 0.8333, 0.1789], ["N", 0.0, 0.0, 0.1789], ["N", 0.1667, 0.3333, 0.1789], ["N", 0.3333, 0.6667, 0.1789], ["N", 0.3333, 0.1667, 0.1789], ["N", 0.5, 0.5, 0.1789], ["N", 0.6667, 0.8333, 0.1789], ["N", 0.5, 0.0, 0.1789], ["N", 0.6667, 0.3333, 0.1789], ["N", 0.8333, 0.6667, 0.1789], ["N", 0.8333, 0.1667, 0.1789], ["Ga", 0.0, 0.5, 0.2205], ["Ga", 0.1667, 0.8333, 0.2205], ["Ga", 0.0, 0.0, 0.2205], ["Ga", 0.1667, 0.3333, 0.2205], ["Ga", 0.3333, 0.6667, 0.2205], ["Ga", 0.3333, 0.1667, 0.2205], ["Ga", 0.5, 0.5, 0.2205], ["Ga", 0.6667, 0.8333, 0.2205], ["Ga", 0.5, 0.0, 0.2205], ["Ga", 0.6667, 0.3333, 0.2205], ["Ga", 0.8333, 0.6667, 0.2205], ["Ga", 0.8333, 0.1667, 0.2205], ["N", 0.1667, 0.6667, 0.234], ["N", 0.3333, 1.0, 0.234], ["N", 0.1667, 0.1667, 0.234], ["N", 0.3333, 0.5, 0.234], ["N", 0.5, 0.8333, 0.234], ["N", 0.5, 0.3333, 0.234], ["N", 0.6667, 0.6667, 0.234], ["N", 0.8333, 1.0, 0.234], ["N", 0.6667, 0.1667, 0.234], ["N", 0.8333, 0.5, 0.234], ["N", 0.0, 0.8333, 0.234], ["N", 1.0, 0.3333, 0.234], ["H", 0.3333, 1.0, 0.2557], ["H", 0.1667, 0.1667, 0.2557], ["H", 0.3333, 0.5, 0.2557], ["H", 0.5, 0.8333, 0.2557], ["H", 0.6667, 0.6667, 0.2557], ["H", 0.6667, 0.1667, 0.2557], ["H", 0.8333, 0.5, 0.2557], ["H", 0.0, 0.8333, 0.2557], ["H", 1.0, 0.3333, 0.2557], ["O", 0.7724, 0.2959, 0.8076], ["Ta", 0.6353, 0.5274, 0.9359], ["O", 0.4157, 0.457, 0.8287], ["O", 0.1599, 0.614, 0.7664], ["Ta", 0.3188, 0.0052, 0.9376], ["O", 0.1898, 0.4073, 0.8021], ["O", 0.6192, 0.5153, 0.7365], ["Ta", 0.6947, 0.8106, 0.8832], ["O", 0.4887, 0.3427, 0.6781], ["O", 0.0102, 0.4954, 0.6357], ["O", 0.7413, 0.0672, 0.7436], ["O", 0.1275, 0.9066, 0.6887], ["Ca", 0.0348, 0.4914, 0.8075], ["O", 0.0198, 0.5288, 0.9626], ["Ta", 0.0438, 0.8707, 0.8844], ["N", 0.3302, 0.4932, 0.6828], ["O", 0.9225, 0.4677, 0.8605], ["Ta", 0.9328, 0.0776, 0.8378], ["O", 0.7458, 0.9928, 0.8617], ["N", 0.6598, 0.8167, 0.6376], ["O", 0.5808, 0.0974, 0.7805], ["O", 0.1085, 0.7624, 0.8671], ["Ta", 0.0628, 0.6899, 0.7501], ["Ta", 0.5707, 0.0138, 0.8798], ["O", 0.8807, 0.7087, 0.7381], ["O", 0.3194, 0.3577, 0.8751], ["O", 0.9245, 0.5947, 0.7815], ["Ta", 0.6048, 0.9349, 0.7168], ["N", 0.6712, 0.3146, 0.6397], ["O", 0.6956, 0.6659, 0.7865], ["O", 0.398, 0.1509, 0.7397], ["Ta", 0.6787, 0.1907, 0.9427], ["N", 0.1238, 0.167, 0.8216], ["O", 0.7997, 0.6562, 0.9606], ["N", 0.0265, 0.4201, 0.907], ["Ta", 0.6589, 0.4784, 0.6571], ["O", 0.9318, 0.9072, 0.8576], ["O", 0.8506, 0.8497, 0.6867], ["O", 0.1923, 0.1703, 0.682], ["O", 0.9864, 0.3126, 0.7651], ["Ca", 0.4158, 0.4466, 0.7814], ["O", 0.589, 0.3807, 0.7884], ["N", 0.5483, 0.0731, 0.8441], ["O", 0.3781, 0.0975, 0.7998], ["N", 0.6533, 0.7966, 0.7293], ["O", 0.7999, 0.62, 0.6334], ["Ta", 0.3197, 0.3402, 0.6631], ["Ca", 0.5954, 0.3093, 0.7166], ["O", 0.2375, 0.6626, 0.9103], ["Ta", 0.013, 0.3352, 0.6502], ["O", 0.3547, 0.6643, 0.6334], ["Ta", 0.8941, 0.3088, 0.8808], ["Ta", 0.0756, 0.2052, 0.7822], ["O", 0.4748, 0.8023, 0.6873], ["O", 0.4549, 0.9184, 0.7399], ["O", 0.5769, 0.4218, 0.9016], ["O", 0.1605, 0.3697, 0.9596], ["Ta", 0.4655, 0.6653, 0.6631], ["O", 0.994, 0.9638, 0.9621], ["Ta", 0.214, 0.3699, 0.8416], ["Ca", 0.7897, 0.8964, 0.7713], ["N", 0.1707, 0.3286, 0.635], ["Ta", 0.1197, 0.5946, 0.8785], ["N", 0.8388, 0.1595, 0.6377], ["Ta", 0.7302, 0.6931, 0.7128], ["Ca", 0.0149, 0.67, 0.6708], ["O", 0.4944, 0.4849, 0.9612], ["Ta", 0.7325, 0.5386, 0.7706], ["Ta", 0.8342, 0.8435, 0.9412], ["O", 0.204, 0.8557, 0.9599], ["O", 0.5871, 0.1259, 0.6929], ["O", 0.8501, 0.9476, 0.9081], ["N", 0.202, 0.54, 0.8509], ["O", 0.6127, 0.6225, 0.6792], ["O", 0.7366, 0.0248, 0.6839], ["O", 0.6366, 0.6443, 0.8612], ["N", 0.003, 0.2528, 0.858], ["N", 0.9912, 0.9896, 0.6364], ["Ta", 0.3892, 0.0202, 0.7636], ["O", 0.0149, 0.039, 0.7613], ["O", 0.2244, 0.2994, 0.7541], ["Ta", 0.1547, 0.003, 0.6551], ["O", 0.9302, 0.7532, 0.9113], ["O", 0.5333, 0.8225, 0.8877], ["O", 0.4273, 0.0049, 0.903], ["O", 0.7632, 0.3486, 0.7499], ["Ta", 0.7857, 0.2183, 0.7708], ["Ta", 0.8178, 0.9476, 0.6572], ["N", 0.7152, 0.1792, 0.9019], ["O", 0.777, 0.5275, 0.6884], ["O", 0.8169, 0.1844, 0.9625], ["O", 0.4872, 0.4836, 0.635], ["O", 0.1534, 0.8499, 0.6345], ["N", 0.5088, 0.0425, 0.9574], ["O", 0.313, 0.1567, 0.6349], ["O", 0.6751, 0.3537, 0.9575], ["O", 0.0105, 0.3391, 0.6882], ["O", 0.5636, 0.3314, 0.8449], ["Ca", 0.1421, 0.4516, 0.7274], ["O", 0.3325, 0.1518, 0.9588], ["Ta", 0.1599, 0.5235, 0.9425], ["Ta", 0.6545, 0.1409, 0.6562], ["Ta", 0.5669, 0.2039, 0.8163], ["N", 0.8664, 0.0967, 0.8014], ["O", 0.3182, 0.6576, 0.9624], ["O", 0.5166, 0.0073, 0.6342], ["O", 0.1893, 0.0014, 0.907], ["Ca", 0.1644, 0.0716, 0.7262], ["N", 0.6582, 0.6891, 0.9176], ["Ta", 0.5091, 0.4439, 0.8634], ["O", 0.706, 0.861, 0.9634], ["O", 0.192, 0.886, 0.7562], ["O", 0.066, 0.6192, 0.7149]]}, "definitions": "The barrier for holes is the channel's valence edge less the insulator's, and that for electrons is the insulator's conduction edge less the channel's. By our own rule, the glass's valence edge passes over one filled level for every 20 anions, which in oxides usually puts it 0.2 to 0.7 eV under the highest, and with nitrogen can put it further. Its conduction edge passes over up to as many empty levels that are spread over fewer than ten atoms.", "run_times": ["r²SCAN and HSE06 on the channel's crystal (4 atoms): 11 s on 16 vCPUs (Intel Xeon).", "melt, quench and vibrations of the glass with PET-MAD, 6 runs (105 atoms): 1,223 to 2,577 s each on 4 vCPUs (AMD EPYC, Intel Xeon).", "r²SCAN relaxation of the glass in the DFT code, 6 runs (105 atoms): 438 to 1,226 s each on 16 vCPUs (Intel Xeon).", "levels of the glass in the DFT code, once with HSE06 and twice with dielectric-dependent PBE0, 6 runs (105 atoms): 366 to 1,167 s each on 16 vCPUs (Intel Xeon).", "melt and quench of the insulator on the channel with PET-MAD, 10 runs (281 atoms): 784 to 1,726 s each on 16 vCPUs (AMD EPYC, Intel Xeon).", "r²SCAN relaxation of the stack in the DFT code, 10 runs (371 atoms): 532 to 1,180 s each on 16 vCPUs (Intel Xeon)."]}